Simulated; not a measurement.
{"formula": "RbLiTiCl6", "space_group": "P312", "property": "orbital make-up of the electronic states", "method": {"name": "r²SCAN+rVV10, with Löwdin's projections of the states", "program": "our DFT code", "known_error": "In our tests on 61 crystals, our DFT code and VASP agreed within 0.05 eV on a centre and 1 point on a share nine times in ten, but another choice of orbitals often changes a share by 10 to 60% of itself, and typically moves a centre by 0.1 eV, or by 0.3 for an early metal's d and 0.7 for a metal's p."}, "notes": ["Our DFT code projects the states on free atoms' orbitals, made orthogonal by Löwdin's method, and our own script averages over energy, so counts and shares are approximate.", "A shell's centre is the mean energy of the middle 80% of its filled states, over all its element's atoms, and its marks are the means around their 10% and 90% points. Its count includes its share of the bonds, so a formally empty shell has one too.", "Energies are from the valence-band top, and states are counted down to −17 eV. A shell may have gaps between its marks, so its centre is a mean and needn't be a level. Weight in a distant band can pull a mark far out, and the centre too.", "The shares of the highest filled and the lowest empty state are means over any states that are degenerate with them. Those within 0.3 eV can differ, since a flatter band nearby can outweigh that state.", "The rest of the states lies in shells that aren't named, such as most elements' outer s, or in no orbital, as between the atoms. Most metals' empty p shells aren't projected on, so their neighbours' counts and shares take in part of that weight.", "These states are calculated without spin–orbit coupling, which would split Rb 4p.", "The remaining notes are on the crystal's structure and ground state.", "The gap of a halide in r²SCAN+rVV10 is typically 25 to 35% too narrow, by our tests."], "values": {"filled_shells": {"Rb 4p": {"electrons_per_atom": 6.0, "centre_eV": -8.4, "lower_mark_eV": -8.4, "upper_mark_eV": -8.4}, "Ti 3d": {"electrons_per_atom": 2.4, "centre_eV": null, "lower_mark_eV": null, "upper_mark_eV": -1.5}, "Cl 3p": {"electrons_per_atom": 5.5, "centre_eV": -1.34, "lower_mark_eV": -2.7, "upper_mark_eV": -0.1}}, "shares_within_0.3_eV_of_the_valence_band_top_percent": {"Cl 3p": 99, "the rest": 1}, "shares_within_0.3_eV_of_the_conduction_band_bottom_percent": {"Ti 3d": 81, "Cl 3p": 16, "the rest": 2}, "shares_of_the_highest_filled_state_percent": {"Cl 3p": 99, "the rest": 1}, "shares_of_the_lowest_empty_state_percent": {"Ti 3d": 83, "Cl 3p": 12, "the rest": 5}}, "structure": {"cell": {"a": 6.344, "c": 7.193}, "sites": [["Rb", "1a", 0, 0, 0], ["Li", "1d", "1/3", "2/3", 0.5], ["Ti", "1f", "2/3", "1/3", 0.5], ["Cl", "6l", 0.3778, 0.0203, 0.6893]], "relaxed_in": "r²SCAN+rVV10", "starting_structure": "a calculated one from the Alexandria database"}, "ground_state": {"method": "r²SCAN+rVV10", "program": "our DFT code", "energy_above_hull_meV_per_atom": 46, "magnetic_order": "none"}, "notes_on_the_results": {"notes": ["Part of Ti 3d lies far down, among the s bands, which pull its lower mark down to −7.6 eV, and can pull its centre too, which comes out at −2.38 eV, so neither is given as a value.", "The highest energy at which Rb 4p holds most of the states is −8.32 eV, and the next band begins 5.10 eV above that."]}, "run_times": {"this_property": ["Our DFT code, r²SCAN+rVV10 single point with density of states (9 atoms, 100 k-points, 800-point k-mesh for the density of states): 25 s on 16 vCPUs (Intel Xeon)."]}}